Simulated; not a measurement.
{"formula": "Ag2InGaTe4", "space_group": "I-4", "property": "point defect", "of": {"defect": "N on Te's site"}, "method": {"name": "DD-RSH-CAM supercell at one k-point, with the atoms held where r²SCAN+rVV10 left them after a search in PBEsol, and corrected for its size", "program": "VASP 6.6.1, with our DFT code for the band gap and the permittivities, and pydefect 0.10.1 for the correction", "known_error": "Four deep acceptors' levels were 0.4 to 1.2 eV deeper than measured."}, "notes": ["Charges from +1 to −1 were calculated, in a supercell of 48 atoms whose images lie 11.9 Å apart. There, at one mean-value k-point, away from Γ, VASP relaxed ten defect structures with PBEsol, and then, with r²SCAN+rVV10, the best at each charge that the defect held. A relaxation stops, often at its first step in the second functional, once it is predicted to gain under 4 meV more in the first or 8 meV in the second, and that gain is counted. One that runs out of steps may have up to 50 meV left. The size correction (after Kumagai and Oba) uses a static permittivity of 11.9 to 12.5 by axis.", "Only the nearest neighbours are listed, so longer bonds may be left out.", "A shallow level's depth isn't the hybrid's own, since the model takes its mass and permittivity from the study in r²SCAN.", "The remaining notes are on the crystal's structure and ground state.", "r²SCAN+rVV10 puts Cu's and Ag's filled d levels too high, so such a compound's gap is typically 0.6 to 1.1 eV too narrow, and can close.", "With spin–orbit coupling a gap in r²SCAN+rVV10 is usually too narrow, so it needn't be nearer the real one than the gap without."], "caution": "Some of these results are doubtful; see the notes after them.", "structure": {"cell": {"a": 6.398, "c": 12.418}, "sites": [["Ag", "2a", 0, 0, 0], ["Ag", "2c", 0, 0.5, 0.25], ["In", "2b", 0, 0, 0.5], ["Ga", "2d", 0, 0.5, 0.75], ["Te", "8g", 0.2373, 0.2573, 0.8697]], "relaxed_in": "r²SCAN+rVV10", "starting_structure": "a calculated one from the Materials Project"}, "values": {"host_band_gap_eV": 1.41, "stable_charges": [0, -1], "transition_levels": [{"charges": "0/-1", "above_valence_band_eV": 0.04, "below_conduction_band_eV": 1.37, "kind": "shallow acceptor"}]}, "ground_state": {"method": "r²SCAN+rVV10", "program": "our DFT code", "energy_above_hull_meV_per_atom": 2, "magnetic_order": "none"}, "notes_on_the_results": {"notes": ["VASP then ran DD-RSH-CAM on two of the defect's structures and on the perfect cell, with the atoms held. Those are the states that were stable in r²SCAN or might become so, and the hybrid hasn't tested any other charge. The valence-band top is the perfect cell's highest level, moved by r²SCAN's step from its k-point to the true top, and the gap of 1.4 eV is DD-RSH-CAM's by our DFT code. These values leave out spin–orbit coupling, which narrows the ground state's gap by 0.19 eV. DD-RSH-CAM's share of exact exchange falls from 100% at short range to 10% at long range, which is the inverse of the crystal's electronic permittivity, and is half way between at 0.4 Å.", "As the Fermi level rises through the gap, the defect's charge goes from 0 to −1. (0/−1) is shallow: no deeper state of its hole was found, and a hydrogen-like model with a calculated band mass of 0.44 free-electron masses binds it by roughly 0.041 eV. No positive state was found to be stable in the gap.", "Counting from the valence-band top, the study from r²SCAN+rVV10's energies, in HSE06's gap of 1.1 eV, has (0/−1) shallow, about 0.041 eV from the valence-band top by a hydrogen-like model.", "At a charge of −1, it has 1 Ga at 1.89 Å, 1 In at 2.13 Å and 2 Ag at 2.23 Å, where Te had 1 Ga at 2.63 Å, 2 Ag at 2.77 Å and 1 In at 2.80 Å, and lies 0.3 Å off the site, and 2 Ag atoms have moved 0.8 Å towards the defect's site.", "In DD-RSH-CAM some of the charge is in a band at a charge of 0, so that state is left out.", "These further numbers aren't settled. A state at a charge of 0 isn't counted, since some of the charge is in a band. If it is counted, then by DD-RSH-CAM's own states, at 0 and −1, (0/−1) lies 0.01 eV inside the valence band. The energy of so spread a hole depends on the cell. At its one k-point, the perfect crystal's highest filled level lies 0.22 eV below the valence-band top, and the hole gains up to 0.16 eV by exchange with itself."]}, "run_times": {"this_property": ["Our DFT code, r²SCAN DFPT permittivity and Born charges with their ground state (8 atoms, 144 k-points, further k-points of its own for the field's response): 73 s on 16 vCPUs (AMD EPYC).", "Our DFT code, RPA@r²SCAN dielectric matrix at one q-point with its ground state (8 atoms, 4 k-points, 1,060 empty bands, 150 eV screening cutoff): 29 s on 16 vCPUs (AMD EPYC).", "Our DFT code, DD-RSH-CAM single point (8 atoms, 75 k-points): 97 s on 16 vCPUs (AMD EPYC).", "Our DFT code, r²SCAN single point, 2 runs (8 atoms): 10 s (36 k-points) and 18 s (144 k-points) on 4 vCPUs (AMD EPYC).", "Our DFT code, r²SCAN single point with band energies, 3 runs (8 atoms): from 9 s (75 k-points, bands at 4 k-points) to 27 s (5×5×5 k-mesh, bands at 80 k-points) on 4 vCPUs (AMD EPYC), summing to 49 s.", "Our DFT code, HSE06 single point, 2 runs (8 atoms, 75 k-points): 35 to 38 s each on 16 vCPUs (AMD EPYC).", "Our DFT code, r²SCAN DFPT Γ-point phonons, permittivity and Born charges with their ground state (8 atoms, 144 k-points, further k-points of its own for the field's response): 1.9 min on 16 vCPUs (AMD EPYC).", "pydefect, finite-size charge corrections, 10 runs: 2 to 3 s each on 4 vCPUs (AMD EPYC), summing to 27 s.", "Its runs, timed or not, include those on the perfect crystal, and the semilocal search for the defect's structures."]}}